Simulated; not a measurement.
{"formula": "Al8SbAs7", "space_group": "F-43m", "property": "point defect", "of": {"defect": "As on Sb's site"}, "method": {"name": "r²SCAN supercell at one k-point, searched from several starting structures in PBEsol, corrected for its size, and set against HSE06's band edges, with the energies of the states that are stable or nearly so from a larger supercell of 128 atoms", "program": "VASP 6.6.1, with our DFT code for the band edges and the permittivity, and pydefect 0.10.1 for the correction", "known_error": "This sort of defect wasn't checked systematically, but donors' levels deeper than 0.1 eV were 0.4 eV from measured ones on average, and anion vacancies' 0.6 eV; formation energies were 0.5 eV off for Schottky and Frenkel pairs, nearly all in halides, and a like calculation of neutral oxygen vacancies was 0.8 eV off; those tests had no larger supercell."}, "notes": ["An electron that might trap itself beside it wasn't sought. Only the nearest neighbours are listed, so longer bonds may be left out.", "The remaining notes are on the crystal's structure and ground state.", "The gap in r²SCAN is typically 20 to 30% too narrow, by our tests.", "With spin–orbit coupling a gap in r²SCAN is usually too narrow, so it needn't be nearer the real one than the gap without."], "caution": "Some of these results are doubtful; see the notes after them.", "structure": {"cell": {"a": 11.485}, "sites": [["Al", "16e", 0.13, 0.13, 0.13], ["Al", "16e", 0.6246, 0.6246, 0.6246], ["Sb", "4a", 0, 0, 0], ["As", "4b", 0.5, 0.5, 0.5], ["As", "24g", 0.5004, 0.25, 0.25]], "relaxed_in": "r²SCAN", "starting_structure": "an ordered model of a disordered alloy, made by putting other elements into a structure from the Materials Project or the Crystallography Open Database and relaxing it with the learned potential PET-OMat"}, "values": {"host_band_gap_eV": 1.65, "stable_charges": [0], "transition_levels": [], "formation_energy_with_fermi_level_at_valence_band_top_eV": {"0": -0.41}, "formation_energy_with_fermi_level_in_mid_gap_eV": -0.41, "growth_for_these_energies": {"favours_the_defect": "most", "chemical_potentials_from_elements_at_0_K_eV": {"As": -0.71, "Sb": 0.0}, "in_equilibrium_with": ["the phases into which the crystal would decompose, in its place", "solid AlAs from the Materials Project"]}}, "ground_state": {"method": "r²SCAN", "program": "our DFT code", "energy_above_hull_meV_per_atom": 20, "magnetic_order": "none"}, "notes_on_the_results": {"notes": ["Its formation energy is below zero at every Fermi level, so either the crystal takes up this defect in bulk, or a competing phase that would limit it isn't listed.", "Charges from +2 to −2 were calculated, in a supercell of 64 atoms whose images lie 11.5 Å apart. There, at one mean-value k-point, away from Γ, VASP relaxed 13 defect structures with PBEsol, and then, with r²SCAN, the best at each charge that the defect held. A relaxation stops, often at its first step in the second functional, once it is predicted to gain under 4 meV more in the first or 8 meV in the second, and that gain is counted. One that runs out of steps may have up to 50 meV left. The size correction (after Kumagai and Oba) uses a static permittivity of 10.5.", "Aligned by the mean electrostatic potential, HSE06's valence-band top lies 0.23 eV below r²SCAN's, and its conduction-band bottom 0.05 eV above r²SCAN's, whose gap is 1.37 eV with the supercell's settings. These values leave out spin–orbit coupling, which narrows the ground state's gap by 0.12 eV. Unless it is said below, a deep level stays put while those edges move, so its depth changes by that edge's shift.", "With r²SCAN, VASP also relaxed the states that are stable or nearly so in a larger supercell, of 128 atoms whose images lie 16.2 Å apart, and corrected them likewise. That changed their energies by 0.00 eV at 0. The results include those changes, while the structures and any other state's energy are the first cell's. Counting from the valence-band top, the first cell alone gave no level in the gap.", "The defect is neutral at every Fermi level, with no level in the gap.", "At a charge of 0, it has 4 Al at 2.45 Å, where Sb had 4 Al at 2.59 Å.", "These energies put the crystal 20 meV per atom above its competing phases of other formulas, which is within the functional's error, so it is taken as level with them, which narrows the chemical potentials' range or fixes them."]}, "run_times": {"this_property": ["Our DFT code, r²SCAN single point (16 atoms, 3×3×3 k-mesh): 7 s on 4 vCPUs (AMD EPYC).", "Our DFT code, HSE06 single point (16 atoms, 4×4×4 k-mesh): 30 s on 16 vCPUs (AMD EPYC).", "Our DFT code, r²SCAN single point with band energies (16 atoms, 4×4×4 k-mesh, bands at 4 k-points): 11 s on 4 vCPUs (AMD EPYC).", "Our DFT code, r²SCAN DFPT Γ-point phonons, permittivity and Born charges with their ground state (16 atoms, 4×4×4 k-mesh, 4×4×4 k-mesh for the density and further k-points of its own for the field's response): 36 s on 16 vCPUs (AMD EPYC).", "pydefect, finite-size charge corrections, 12 runs: 2 to 3 s each on 4 vCPUs, summing to 26 s.", "Its runs, timed or not, include those on the perfect crystal, and any on an element, but not those behind its hull of competing phases."]}}